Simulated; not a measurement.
{"formula": "Nb3B4", "space_group": "Immm", "property": "dilute substitutional solute", "of": {"solute": "S"}, "method": {"name": "r²SCAN supercell, relaxed in a fixed cell and corrected for its strain", "program": "dft", "known_error": "In pure non-magnetic metals, plain r²SCAN missed 22 measured heats of solution by 0.13 eV on average and up to 0.5, 32 changes of volume by 0.6 Å³ and up to 3.8, with transition metals' the worst, and 18 bindings with a vacancy by 0.07 eV and up to 0.2, and all three heats at saturation were 0.3 to 0.7 eV too high; no compound was checked."}, "notes": ["One atom of S took the place of one of B or Nb in a supercell of 63 atoms that repeats every 9.4 Å, and the atoms were relaxed in the fixed cell. Each of four unlike sites was calculated.", "An element's sites are numbered in the order in which the structure lists them."], "values": {"replaces": "B", "site": ["B", "4j", 0.5, 0, 0.3678], "heat_of_solution_from_its_element_eV": 2.46, "chemical_potential_of_the_replaced_atom_for_that_heat_from_its_element_eV": -0.75, "heat_of_solution_at_saturation_eV": 4.07, "change_of_volume_Å3_per_solute_atom": 5.8}, "structure": {"cell": {"a": 3.145, "b": 3.302, "c": 14.096}, "sites": [["Nb", "2a", 0, 0, 0], ["Nb", "4j", 0.5, 0, 0.185], ["B", "4i", 0, 0, 0.4358], ["B", "4j", 0.5, 0, 0.3678]], "relaxed_in": "r²SCAN", "starting_structure": "a calculated one from the Materials Project"}, "ground_state": {"method": "r²SCAN", "program": "dft", "energy_above_hull_meV_per_atom": 0, "magnetic_order": "none"}, "notes_on_the_results": {"notes": ["Its heat of solution on B2 is 2.46 eV, counted from orthorhombic S₈ (space group Fddd). That is for the growth of the host that favours the solute most, with a chemical potential, counted from the element at 0 K, of −0.75 eV for B, in equilibrium with solid Nb₅B₆ from the Materials Project. The heat would be 2.71 eV on Nb2, 3.79 eV on B1 and 6.02 eV on Nb1, in the growth that favours each. So those differences needn't be site preferences. The S prefers the site of B2 to that of Nb2 by 0.50 eV where the host is grown poorest in B, and the site of B2 to that of Nb2 by 0.06 eV where it is poorest in Nb. At saturation the heat on B2 is 4.07 eV, with chemical potentials, counted from the elements at 0 K, of −1.60 eV for S and −0.75 eV for B, in equilibrium with solid Nb₅B₆ from the Materials Project and solid Nb₂S₃ from our own calculations. That heat depends on how stable solid Nb₂S₃ really is, for which only a predicted structure was used. The higher the heat at saturation, the less dissolves.", "With the S on B2, relaxing moves the nearest atoms: 2 B by 0.16 Å outwards. The S ends 0.14 Å off the site, and as nearest neighbours has 2 B at 2.08 Å and 5 Nb at 2.41 to 2.49 Å. By the cell's stress and the host's bulk modulus, each atom of S would swell the crystal by 5.8 Å³, or 56% of a mean atom's volume. For the fixed cell's strain, 0.03 eV has been taken off its energy there. This state has no moments, and no run started with one on the solute.", "On Nb2 the S would change the volume by +1.6 Å³, ends 0.82 Å off the site, and has 1 B at 1.92 Å. On B1 it would change the volume by +6.9 Å³, and has 3 B at 1.97 to 2.07 Å. On Nb1 it would change the volume by +3.4 Å³, ends 0.83 Å off the site, and has 4 B at 2.01 to 2.25 Å.", "No site between the atoms was calculated. Each cell was relaxed again after the S had been pushed 0.3 Å off its place, so that no symmetry could hold it. That lowered the cell's energy by 1.72 eV for the lone S on Nb1, and the results above are for that form. A lower form may still have been missed. Zero-point motion and the entropy of vibrations are left out."]}, "run_times": {"this_property": ["Choice of a supercell: 4 s on 16 vCPUs (AMD EPYC).", "r²SCAN single point, 13 runs: from 17 s (7 atoms, 1,728 k-points) to 2.5 min (63 atoms, 192 k-points) on 16 vCPUs (AMD EPYC), summing to 9.9 min.", "r²SCAN relaxation in a fixed cell, 13 runs (63 atoms, 3×3×3 k-mesh): from 11 s (5 steps) to 79 s (12 steps) on 16 vCPUs (AMD EPYC), summing to 7.0 min.", "Together these used 4.5 vCPU-hours.", "Its runs, timed or not, include those on the perfect crystal, but not any shared ones behind its elements' energies and its competing phases."]}}